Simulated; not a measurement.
{"formula": "Cu2ZnSnS4", "space_group": "I-42m", "property": "point defect", "of": {"defect": "N on S's site"}, "method": {"name": "r²SCAN supercell at one k-point, searched from several starting structures in PBEsol, corrected for its size, and set against HSE06's band edges", "program": "VASP 6.6.1, with our DFT code for the band edges and the permittivity, and pydefect 0.10.1 for the correction", "known_error": "Twenty-four acceptors' levels were 0.26 eV from measured ones on average, and mostly too deep; formation energies were 0.5 eV off for Schottky and Frenkel pairs, nearly all in halides, and a like calculation of neutral oxygen vacancies was 0.8 eV off."}, "notes": ["N₂ is taken as no richer than at 1000 K and 1 bar, and all else is at 0 K.", "Only the nearest neighbours are listed, so longer bonds may be left out.", "The remaining notes are on the crystal's structure and ground state.", "r²SCAN puts Cu's and Ag's filled d levels too high, so such a compound's gap is typically 0.6 to 1.1 eV too narrow, and can close."], "caution": "Some of these results are doubtful; see the notes after them.", "structure": {"cell": {"a": 5.404, "c": 10.855}, "sites": [["Cu", "4d", 0, 0.5, 0.25], ["Zn", "2a", 0, 0, 0], ["Sn", "2b", 0, 0, 0.5], ["S", "8i", 0.2424, 0.2424, 0.1328]], "relaxed_in": "r²SCAN", "starting_structure": "a calculated one from the Materials Project"}, "values": {"host_band_gap_eV": 1.16, "stable_charges": [0, -1], "further_charges_may_be_stable": true, "transition_levels": [{"charges": "0/-1", "above_valence_band_eV": null, "below_conduction_band_eV": null}], "formation_energy_with_fermi_level_at_valence_band_top_eV": {"0": null, "-1": 3.26}, "formation_energy_with_fermi_level_in_mid_gap_eV": null, "growth_for_these_energies": {"favours_the_defect": "most", "chemical_potentials_from_elements_at_0_K_eV": {"N": -1.03, "S": -0.84}, "in_equilibrium_with": ["the phases into which the crystal would decompose, in its place", "elemental Cu", "N₂ gas at 1000 K and 1 bar", "solid SnS from the Materials Project", "solid ZnS from the Materials Project"]}, "unpaired_electrons": {"0": 1, "-1": 0}}, "ground_state": {"method": "r²SCAN", "program": "our DFT code", "energy_above_hull_meV_per_atom": 5, "magnetic_order": "none"}, "notes_on_the_results": {"notes": ["Charges from +1 to −1 were calculated, in a supercell of 48 atoms whose images lie 10.1 Å apart. There, at one mean-value k-point, away from Γ, VASP relaxed six defect structures with PBEsol, and then, with r²SCAN, the best at each charge that the defect held. A relaxation stops, often at its first step in the second functional, once it is predicted to gain under 4 meV more in the first or 8 meV in the second, and that gain is counted. One that runs out of steps may have up to 50 meV left. The size correction (after Kumagai and Oba) uses a static permittivity of 10.5 to 11.2 by axis, from our DFT code's perturbation theory with r²SCAN. That functional gives this crystal a direct gap of only 0.33 eV, so the permittivity is a rough one, from a coarse k-mesh that avoids the points of high symmetry.", "Aligned by the mean electrostatic potential, HSE06's valence-band top lies 0.68 eV below r²SCAN's, and its conduction-band bottom 0.12 eV above r²SCAN's, whose gap is 0.36 eV with the supercell's settings. These values leave out spin–orbit coupling, which hardly changes the ground state's gap. Unless it is said below, a deep level stays put while those edges move, so its depth changes by that edge's shift.", "It isn't clear whether one of its orbitals shifts with a band edge from r²SCAN to HSE06, which leaves its acceptor level (between 0.45 and 0.75 eV above the valence-band top) unsettled.", "At a charge of −1, it has 1 Zn at 1.97 Å, 2 Cu at 1.98 Å and 1 Sn at 2.04 Å, where S had 2 Cu at 2.30 Å, 1 Zn at 2.35 Å and 1 Sn at 2.44 Å. At a charge of 0, with one unpaired electron and 60% of the atoms' spin on two Cu and one N, it has 2 Cu at 1.96 Å, 1 Zn at 1.98 Å and 1 Sn at 2.07 Å, where S had 2 Cu at 2.30 Å, 1 Zn at 2.35 Å and 1 Sn at 2.44 Å.", "These energies put the crystal 5 meV per atom above its competing phases of other formulas, which is within the functional's error, so it is taken as level with them, which narrows the chemical potentials' range or fixes them.", "At a charge of −1 the defect can capture a hole from the valence-band top, which frees 0.75 eV. Its luminescence isn't settled, since its level (0/−1) turns on whether one of its orbitals moves with a band edge, which is in doubt, so these numbers are only for information. The atoms then move, by 1.9 amu^½ Å in mass-weighted distance, and give 0.11 eV to phonons, so the emission peaks at 0.64 eV. Of that relaxation, 0.04 eV is the correction for the cell's size, mostly for the ions' polarisation beyond it. The motion and its forces are only those within the cell. They relax too little within the cell for the phonons' energy to be told from noise, but by a classical estimate the band is 0.18 eV wide at half its height at 300 K. As it came, that energy is 20 meV, for a Huang–Rhys factor of 5.6, which is only for information. The two states' parabolas cross 0.91 eV up, which is the classical barrier to capture without light. Any error in HSE06's gap passes into these energies.", "These numbers aren't settled, and are only for information. With the Fermi level at the valence-band top, the formation energy came out at 2.51 eV at a charge of 0. Counted from the valence-band top, the runs put the level (0/−1) at 0.75 eV. In mid-gap the formation energy came out at 2.51 eV.", "With the Fermi level at the valence-band top, the formation energy is 3.68 eV at a charge of +1. By these runs that charge is never stable, and in a larger cell the defect may not keep it.", "Another form of this crystal is 3 meV per atom lower, so this one may be unstable to a distortion that this supercell can't hold."]}, "run_times": {"this_property": ["Our DFT code, HSE06 single point with band energies (8 atoms, 5×5×5 k-mesh, bands at 1 k-point): 46 s on 16 vCPUs (AMD EPYC).", "Our DFT code, r²SCAN single point with band energies (8 atoms, 147 k-points, bands at 4 k-points): 7 s on 4 vCPUs (AMD EPYC).", "Our DFT code, r²SCAN DFPT permittivity and Born charges with their ground state (8 atoms, 75 k-points): 5.6 min on 4 vCPUs (AMD EPYC).", "Our DFT code, r²SCAN DFPT Γ-point phonons with their ground state (8 atoms, 75 k-points): 5.6 min on 16 vCPUs (AMD EPYC).", "pydefect, finite-size charge corrections, 11 runs: 2 to 3 s each on 4 vCPUs (AMD EPYC), summing to 27 s.", "Its runs, timed or not, include those on the perfect crystal, and any on an element, but not those behind its hull of competing phases."]}}